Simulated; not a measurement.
{"formula": "Na2Se3", "space_group": "Pnma", "property": "point defect", "of": {"defect": "O on Se's site", "site": ["Se", "4c", 0.2455, 0.25, 0.843]}, "method": {"name": "HSE06 supercell at one k-point, with the atoms held where r²SCAN left them after a search in PBEsol, and corrected for its size", "program": "VASP 6.6.1, with our DFT code for the band gap and the permittivities, and pydefect 0.10.1 for the correction", "known_error": "This sort of defect wasn't checked systematically, but donors' levels deeper than 0.1 eV were 0.3 eV from measured ones on average, and anion vacancies' 0.5 eV; it binds localised holes less deeply than our study in r²SCAN, by up to 2 eV in the widest gaps."}, "notes": ["An electron that might trap itself beside it wasn't sought. Only the nearest neighbours are listed, so longer bonds may be left out."], "caution": "Some of these results are doubtful; see the notes after them.", "values": {"host_band_gap_eV": 1.4, "stable_charges": null, "transition_levels": [{"charges": "0/-2", "above_valence_band_eV": null, "below_conduction_band_eV": null}]}, "structure": {"cell": {"a": 14.012, "b": 8.409, "c": 4.204}, "sites": [["Na", "8d", 0.1216, 0.0265, 0.2003], ["Se", "4c", 0.0204, 0.25, 0.647], ["Se", "4c", 0.2455, 0.25, 0.843], ["Se", "4c", 0.3813, 0.25, 0.197]], "relaxed_in": "r²SCAN", "starting_structure": "a guess, made by putting other elements into another crystal's structure, and relaxing or resizing it with learned potentials"}, "ground_state": {"method": "r²SCAN", "program": "our DFT code", "energy_above_hull_meV_per_atom": 0, "magnetic_order": "none"}, "notes_on_the_results": {"notes": ["Charges from +2 to −2 were calculated, in a supercell of 80 atoms whose images lie 11.9 Å apart. There, at one mean-value k-point, away from Γ, VASP relaxed 19 defect structures with PBEsol, and then, with r²SCAN, the best at each charge that the defect held. A relaxation stops, often at its first step in the second functional, once it is predicted to gain under 4 meV more in the first or 8 meV in the second, and that gain is counted. One that runs out of steps may have up to 50 meV left. The size correction (after Kumagai and Oba) uses a static permittivity of 6.0 to 18.8 by axis. Of three sites it is on the one that is lowest at a charge of 0, by 0.12 and 0.79 eV in PBEsol. Its other charges were started only there, and on another site its levels may differ.", "VASP then ran HSE06 on four of the defect's structures and on the perfect cell, with the atoms held. Those are the states that were stable in r²SCAN or might become so, and the hybrid hasn't tested any other charge. The valence-band top is the perfect cell's highest level, moved by r²SCAN's step from its k-point to the true top, and the gap of 1.4 eV is HSE06's by our DFT code.", "The study in r²SCAN has these doubts. At a charge of −2, but for the move of the conduction-band bottom to HSE06's, electrons are bound hardly more deeply than in the perfect crystal, if at all, and may lie on the host. So that charge isn't counted. Whether a charge more negative than 0 is stable isn't known, since that turns on an energy that this method can't give. The hybrid ran only on its structures, so a level beside a charge of −2 isn't settled here either.", "As the Fermi level rises through the gap, the defect's charge seems to go from 0 to −2. (0/−2) isn't settled, and came out 1.13 eV above the valence-band top and 0.26 eV below the conduction-band bottom. It takes more than one electron at once (negative U), and there the charge −1 lies 0.19 eV higher. No positive state was found to be stable in the gap (though the crossing (+1/0) lies only 0.04 eV inside the valence band).", "Counting from the valence-band top, the study from r²SCAN's energies, in the same gap, has (+1/0) at 0.25 eV; (0/−2) at 0.98 eV. That study's energy at a charge of +1 isn't plain r²SCAN's, whose self-interaction tends to spread a carrier. The trapped hole's energy is taken from its orbital, as calculated in the same structure without that carrier. Not all of that study's levels are settled.", "At a charge of 0, it has 1 Se at 1.79 Å, where Se had 1 Se at 2.42 Å, and lies 0.7 Å off the site. At a charge of −2, it has 1 Se at 1.80 Å, where Se had 1 Se at 2.42 Å, and lies 0.8 Å off the site, and one Se atom has moved 1.4 Å towards the defect's site.", "That near the conduction-band bottom, and at so high a charge, (0/−2) may not lie in the gap at all, given the error of the correction for the cell's size.", "The remaining notes are on the crystal's structure and ground state.", "Learned potentials relaxed some other structures of this formula and put them higher, and DFT didn't calculate them, so one may still be lower.", "At its size, the gap in r²SCAN is typically 20 to 40% too narrow, by our tests, and can be under half the real one."]}, "run_times": {"this_property": ["Our DFT code, r²SCAN single point (20 atoms, 30 k-points): 29 s on 4 vCPUs (Intel Xeon).", "Our DFT code, HSE06 single point with band energies (20 atoms, 32 k-points, bands at 2 k-points): 2.7 min on 32 vCPUs (Intel Xeon).", "Our DFT code, r²SCAN single point with band energies (20 atoms, 42 k-points, bands at 4 k-points): 45 s on 4 vCPUs (Intel Xeon).", "Our DFT code, r²SCAN DFPT Γ-point phonons, permittivity and Born charges with their ground state (20 atoms, 48 k-points, further k-points of its own for the field's response): 3.3 min on 16 vCPUs (Intel Xeon).", "Our DFT code, r²SCAN DFPT Γ-point phonons with their ground state (20 atoms, 180 k-points): 4.6 min on 16 vCPUs (Intel Xeon).", "pydefect, finite-size charge corrections, 37 runs: 2 to 9 s each on 4 vCPUs, summing to 2.6 min.", "Its runs, timed or not, include those on the perfect crystal, and the semilocal search for the defect's structures."]}}